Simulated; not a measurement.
{"formula": "Sr2TeF2", "space_group": "I4/mmm", "property": "point defect", "of": {"defect": "I on Te's site"}, "method": {"name": "HSE06 supercell at one k-point, with the atoms held where r²SCAN left them after a search in PBEsol, and corrected for its size", "program": "VASP 6.6.1, with our DFT code for the band gap and the permittivities, and pydefect 0.10.1 for the correction"}, "notes": ["Charges from +1 to −1 were calculated, in a supercell of 60 atoms whose images lie 11.8 Å apart. There, at one mean-value k-point, away from Γ, VASP relaxed ten defect structures with PBEsol, and then, with r²SCAN, the best at each charge that the defect held. A relaxation stops, often at its first step in the second functional, once it is predicted to gain under 4 meV more in the first or 8 meV in the second, and that gain is counted. One that runs out of steps may have up to 50 meV left. The size correction (after Kumagai and Oba) uses a static permittivity of 10.7 to 11.8 by axis.", "Only the nearest neighbours are listed, so longer bonds may be left out.", "The remaining notes are on the crystal's structure and ground state.", "The gap in r²SCAN is typically 20 to 30% too narrow, by our tests."], "caution": "Some of these results are doubtful; see the notes after them.", "structure": {"cell": {"a": 4.161, "c": 13.18}, "sites": [["Sr", "4e", 0, 0, 0.3534], ["Te", "2a", 0, 0, 0], ["F", "4d", 0, 0.5, 0.25]], "relaxed_in": "r²SCAN", "starting_structure": "a calculated one, made by putting other elements into a structure from the Materials Project or the Crystallography Open Database and relaxing it with the learned potential PET-OMat"}, "values": {"host_band_gap_eV": 3.12, "stable_charges": [1, 0], "transition_levels": [{"charges": "+1/0", "above_valence_band_eV": null, "below_conduction_band_eV": null}]}, "ground_state": {"method": "r²SCAN", "program": "our DFT code", "energy_above_hull_meV_per_atom": 16, "magnetic_order": "none"}, "notes_on_the_results": {"notes": ["VASP then ran HSE06 on three of the defect's structures and on the perfect cell, with the atoms held. Those are the states that were stable in r²SCAN or might become so, and the hybrid hasn't tested any other charge. The valence-band top is the perfect cell's highest level, moved by r²SCAN's step from its k-point to the true top, and the gap of 3.1 eV is HSE06's by our DFT code. These values leave out spin–orbit coupling, which narrows the ground state's gap by 0.04 eV.", "A carrier is widely spread in the hybrid. In so small a cell its exchange with itself and the size correction then make its level too deep, so that isn't settled.", "As the Fermi level rises through the gap, the defect's charge goes from +1 to 0. (+1/0) isn't settled, and came out 2.91 eV above the valence-band top and 0.21 eV below the conduction-band bottom. No negative state was found to be stable in the gap (though the crossing (0/−1) lies only 0.33 eV inside the conduction band).", "Counting from the valence-band top, the study from r²SCAN's energies, in the same gap, has (+1/0) shallow, about 0.15 eV from the conduction-band bottom by a hydrogen-like model.", "At a charge of +1, it has 8 Sr at 3.60 Å, 8 F at 3.86 Å and 4 Te at 4.07 Å, where Te had 8 Sr at 3.52 Å, 8 F at 3.90 Å and 4 Te at 4.16 Å. At a charge of 0, with one unpaired electron, it has 8 Sr at 3.58 Å, 8 F at 3.86 Å and 4 Te at 4.10 Å, where Te had 8 Sr at 3.52 Å, 8 F at 3.90 Å and 4 Te at 4.16 Å.", "At a charge of 0 a carrier has a wide orbital, which in so small a cell gains up to 0.10 eV too much by exchange with itself, so it may be bound that much less.", "At a charge of −1 the extra electrons spread widely from each of the search's usual starting structures that settled in PBEsol, whose conduction band lies too low. So four distorted starting structures were relaxed again at a k-point where that band lies 0.18 eV higher. None gave a settled structure with those electrons localised in the gap. A DX centre isn't ruled out.", "HSE06 often makes so wide a gap too narrow, by a few tenths of an eV or, in the widest, by over 2 eV, so levels may lie further from one edge or both than is given, and one just inside the true gap may be missed."], "on_the_method": {"known_error": "Twenty donors' levels were 0.13 eV from measured ones on average, but the eight deeper than 0.1 eV were 0.3 off and the worst 1.2."}}, "run_times": {"this_property": ["Our DFT code, r²SCAN single point (5 atoms, 72 k-points): 5 s on 4 vCPUs (Intel Xeon).", "Our DFT code, HSE06 single point (5 atoms, 72 k-points): 7 s on 16 vCPUs (AMD EPYC).", "Our DFT code, r²SCAN single point with band energies (5 atoms, 147 k-points, bands at 4 k-points): 6 s on 4 vCPUs (Intel Xeon).", "Our DFT code, r²SCAN DFPT Γ-point phonons, permittivity and Born charges with their ground state (5 atoms, 72 k-points, 243-point k-mesh for the density and further k-points of its own for the field's response): 68 s on 4 vCPUs (Intel Xeon).", "pydefect, finite-size charge corrections, 12 runs: 2 to 3 s each on 4 vCPUs (AMD EPYC), summing to 25 s.", "Its runs, timed or not, include those on the perfect crystal, and the semilocal search for the defect's structures."]}}